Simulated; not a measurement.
{"formula": "CuNbS3", "space_group": "Pnma", "property": "point defect", "of": {"defect": "Nb vacancy"}, "method": {"name": "r²SCAN supercell at one k-point, searched from several starting structures in PBEsol, corrected for its size, and set against HSE06's band edges", "program": "VASP 6.6.1, with our DFT code for the band edges and the permittivity, and pydefect 0.10.1 for the correction"}, "notes": ["Charges from +1 to −5 were calculated, in a supercell of 60 atoms whose images lie 9.5 Å apart. There, at one mean-value k-point, away from Γ, VASP relaxed 57 defect structures with PBEsol, and then, with r²SCAN, the best at each charge that the defect held. A relaxation stops, often at its first step in the second functional, once it is predicted to gain under 4 meV more in the first or 8 meV in the second, and that gain is counted. One that runs out of steps may have up to 50 meV left. The size correction (after Kumagai and Oba) uses a static permittivity of 9 to 55 by axis, from our DFT code's perturbation theory with r²SCAN. That functional gives this crystal a direct gap of only 0.54 eV, so the permittivity is a rough one, from a coarse k-mesh that avoids the points of high symmetry.", "At a charge of −3 or above, the vacancy's holes can bond the anions around it in many ways. So further starting structures brought those anions together, or moved one towards the empty site. The most promising new structures, if any, were also relaxed in r²SCAN, and count where it finds them clearly lower. A still lower one isn't ruled out.", "The remaining notes are on the crystal's structure and ground state.", "r²SCAN puts Cu's and Ag's filled d levels too high, so such a compound's gap is typically 0.6 to 1.1 eV too narrow, and can close."], "values": {"host_band_gap_eV": 1.01, "stable_charges": [1, -1], "transition_levels": [{"charges": "+1/-1", "above_valence_band_eV": 0.61, "below_conduction_band_eV": 0.4}], "formation_energy_with_fermi_level_at_valence_band_top_eV": {"+1": 1.39, "-1": 2.62, "-2": 4.02, "-3": 5.18, "-5": 7.4}, "formation_energy_with_fermi_level_in_mid_gap_eV": 1.9, "growth_for_these_energies": {"favours_the_defect": "most", "chemical_potentials_from_elements_at_0_K_eV": {"Nb": -3.86}, "in_equilibrium_with": ["elemental S", "solid Cu₃NbS₄ from the Materials Project"]}, "opposite_growth": {"chemical_potentials_from_elements_at_0_K_eV": {"Nb": -3.13}, "in_equilibrium_with": ["solid Cu₃NbS₄ from the Materials Project", "solid CuNb₂S₄ from our own calculations"], "adds_to_formation_energy_eV": 0.74}}, "structure": {"cell": {"a": 9.542, "b": 3.512, "c": 11.926}, "sites": [["Cu", "4c", 0.2287, 0.25, 0.2132], ["Nb", "4c", 0.3944, 0.25, 0.8657], ["S", "4c", 0.277, 0.25, 0.3988], ["S", "4c", 0.4182, 0.25, 0.0986], ["S", "4c", 0.4157, 0.25, 0.6748]], "relaxed_in": "r²SCAN", "starting_structure": "a calculated one from the Open Quantum Materials Database"}, "ground_state": {"method": "r²SCAN", "program": "our DFT code", "energy_above_hull_meV_per_atom": 0, "magnetic_order": "none"}, "notes_on_the_results": {"notes": ["Aligned by the mean electrostatic potential, HSE06's valence-band top lies 0.43 eV below r²SCAN's, and its conduction-band bottom 0.09 eV above r²SCAN's, whose gap is 0.50 eV with the supercell's settings. Unless it is said below, a deep level stays put while those edges move, so its depth changes by that edge's shift.", "The level (+1/−1) takes more than one electron at once (negative U), and there the charge 0 lies 0.34 eV higher by a hydrogen-like estimate.", "At a charge of −1, one S atom nearby moves 2.2 Å, into the empty site, and then has 4 S at 2.24 to 2.53 Å. At a charge of +1, one S atom nearby moves 3.0 Å, into the empty site, and then has 3 S at 2.11 to 2.19 Å.", "At a charge of −3 it or the atoms near it can rearrange, but the best such structure that was found misses being stable by 0.53 eV where it comes nearest: one S atom nearby moves 1.2 Å towards the site, and then has 1 S at 2.12 Å and 2 Cu at 2.26 Å.", "At a charge of −5, where it isn't stable, the last carriers may be the band's own, which only so small a cell holds near the defect. At a charge of −1 and +1 it has in effect become S on Nb's site beside a vacancy of S. No barrier to that change was calculated, so a plain vacancy may persist, with other levels. Only the nearest neighbours are listed, so longer bonds may be left out."], "on_the_method": {"known_error": "This sort of defect wasn't checked systematically, but donors' levels deeper than 0.1 eV were 0.4 eV from measured ones on average, and anion vacancies' 0.6 eV; formation energies were 0.5 eV off for Schottky and Frenkel pairs, nearly all in halides, and a like calculation of neutral oxygen vacancies was 0.8 eV off."}}, "run_times": {"this_property": ["Our DFT code, r²SCAN single point (20 atoms, 24 k-points): 18 s on 4 vCPUs (Intel Xeon).", "Our DFT code, HSE06 single point with band energies (20 atoms, 48 k-points, bands at 3 k-points): 2.5 min on 32 vCPUs (Intel Xeon).", "Our DFT code, r²SCAN single point with band energies (20 atoms, 48 k-points, bands at 4 k-points): 21 s on 4 vCPUs (Intel Xeon).", "Our DFT code, r²SCAN DFPT permittivity and Born charges with their ground state (20 atoms, 24 k-points): 5.8 min on 16 vCPUs (Intel Xeon).", "Our DFT code, r²SCAN DFPT Γ-point phonons with their ground state (20 atoms, 24 k-points): 45 min on 16 vCPUs (Intel Xeon).", "pydefect, finite-size charge corrections, 65 runs: 2 to 4 s each on 4 vCPUs, summing to 2.4 min.", "Its runs, timed or not, include those on the perfect crystal, and any on an element, but not those behind its hull of competing phases."]}}